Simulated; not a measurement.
{"formula": "LaZn2InAl", "space_group": "I-4m2", "property": "relaxed structure and formation energy", "method": {"name": "r²SCAN", "program": "dft", "known_error": "On alloys and other crystals with few anions or none in our tests, it missed measured formation enthalpies by 0.05 eV per atom and volumes by 1.5% on average. Its competing phases and elements may have used any of our builds. Put on one zero, their energies agreed within 0.13 meV per atom in nine of ten, but about one magnetic run in fifty ended in another state."}, "notes": ["A learned potential took the relaxation's first steps, and DFT finished it. No distortion of lower symmetry was looked for, except any that an order of spins or orbitals brings, so the crystal may be unstable against one.", "The hull is built from a list of measured and predicted phases of these elements, in the same method. Most of those were relaxed by a learned potential and then loosely by DFT, which in a few left the potential's cell as it was.", "The states at the Fermi level are averaged over about 0.1 eV.", "Our list of phases has no other structure of this formula, so none was compared."], "values": {"formation_energy_eV_per_atom": -0.494, "energy_above_hull_meV_per_atom": 16, "cohesive_energy_eV_per_atom": 3.07, "band_gap_eV": 0.0, "states_at_fermi_level_per_eV_per_atom": 0.29, "unenhanced_sommerfeld_coefficient_mJ_per_K2_per_mol_of_atoms": 0.68, "density_g_per_cm3": 6.46, "volume_Å3_per_atom": 21.14, "magnetic_order": "none", "dimensions_of_bonding": 3, "is_polar": false, "nearest_neighbours_Å": {"Zn–Zn": 2.43, "Zn–Al": 2.69, "Zn–In": 2.69, "La–Zn": 3.3}, "neighbours": {"La": "8 Zn at 3.30 Å, 4 In at 3.55 Å and 4 Al at 3.55 Å", "Zn": "1 Zn at 2.43 Å, 2 In at 2.69 Å, 2 Al at 2.69 Å and 4 La at 3.30 Å", "In": "4 Zn at 2.69 Å, 4 Al at 3.07 Å and 4 La at 3.55 Å [distorted cuboctahedron]", "Al": "4 Zn at 2.69 Å, 4 In at 3.07 Å and 4 La at 3.55 Å [distorted cuboctahedron]"}, "lowest_mixture_of_other_formulas": [{"formula": "LaZn2Al2", "space_group": "I4/mmm", "share_of_atoms": 0.5, "formation_energy_eV_per_atom": -0.507, "structure_is_from": "the Materials Project"}, {"formula": "LaZn2In2", "space_group": "I4/mmm", "share_of_atoms": 0.5, "formation_energy_eV_per_atom": -0.514, "structure_is_by_analogy": true}], "energy_above_that_mixture_meV_per_atom": 16}, "structure": {"cell": {"a": 4.336, "c": 11.247}, "sites": [["La", "2a", 0, 0, 0], ["Zn", "4e", 0, 0, 0.3919], ["In", "2c", 0, 0.5, 0.25], ["Al", "2d", 0, 0.5, 0.75]], "relaxed_in": "r²SCAN", "before_relaxation": {"source": "a calculated one from the Open Quantum Materials Database", "space_group": "I-4m2", "cell": {"a": 4.351, "c": 11.312}, "sites": [["La", "2a", 0, 0, 0], ["Zn", "4e", 0, 0, 0.3922], ["In", "2c", 0, 0.5, 0.25], ["Al", "2d", 0, 0.5, 0.75]]}}, "notes_on_the_results": {"notes": ["The formation energy is relative to double hcp La, hcp Zn, tetragonal In and fcc Al.", "No lower state came from starting with parallel or opposed spins."]}, "run_times": {"relaxation_and_ground_state": ["The learned potential PET-MAD, first guess at the structure, which DFT may not use (5 atoms): 14 s on 4 vCPUs (AMD EPYC).", "r²SCAN single point, 8 runs: from 7 s (5 atoms, 288 k-points, light settings) to 15 s (10 atoms, 144 k-points, spin-polarised, light settings) on 4 vCPUs (AMD EPYC), summing to 79 s.", "r²SCAN single point (10 atoms, 144 k-points, spin-polarised, light settings): 8 s on 16 vCPUs (AMD EPYC).", "r²SCAN relaxation (5 atoms, 400 k-points, 5 steps): 13 s on 4 vCPUs (AMD EPYC).", "r²SCAN single point with band energies (5 atoms, 400 k-points, bands at 184 k-points): 11 s on 4 vCPUs (AMD EPYC).", "Together these used 9.9 vCPU-minutes."]}}